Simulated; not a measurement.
{"formula": "CaZn2", "space_group": "Imma", "property": "relaxed structure and ground state", "method": {"name": "OFR2", "program": "VASP 6.6.1", "in_general": "The crystal is relaxed with density functional theory in VASP, a plane-wave PAW code, using OFR2, a meta-GGA functional that takes the density's Laplacian in place of the orbitals' kinetic energy, with spin. DFT starts from a learned potential's guess (PET-MAD or PET-OMat) where that lies near the starting structure, and from the starting structure too where the guess goes far. A few collinear magnetic orders are tried wherever a moment survives, and the relaxation keeps the starting symmetry unless such an order lowers it. All this is at 0 K, for perfectly ordered crystals, without zero-point energy, spin–orbit coupling, a Hubbard U or long-range dispersion forces. VASP gives the energies, forces and stresses, and our own optimiser moves the atoms and the cell, with the stress corrected for the finite cutoff. In our tests 14 of 17 magnets with up to four atoms gave a result, for 4 to 38 core-hours each, and most larger ones hadn't after three hours on 16 CPUs. Its stress missed its energy's slope by enough to move the volumes of elemental H, Mn and Fe by 4 to 5%, and its forces on Zr were noisy by up to 0.08 eV/Å. Two elements that it doesn't take here converged in it to energies that seem too low by over 0.1 eV per atom, and a compound could do the same.", "caveats": ["In our tests this functional took one or more elements, which it isn't run on, to energies that seem too low by over 0.1 eV per atom. A compound could do the same."]}, "values": {"volume_Å3_per_atom": 20.0, "density_g_per_cm3": 4.73, "formation_energy_eV_per_atom": -0.305, "band_gap_eV": 0.0, "magnetic_order": "none"}, "structure": {"cell": {"a": 4.475, "b": 7.243, "c": 7.403}, "sites": [["Ca", "4e", 0, 0.25, 0.0516], ["Zn", "8h", 0, 0.0631, 0.6639]], "relaxed_in": "OFR2", "starting_structure": "a calculated one from the Materials Project", "before_relaxation": {"space_group": "Imma", "cell": {"a": 4.549, "b": 7.343, "c": 7.431}, "sites": [["Ca", "4e", 0, 0.25, 0.0527], ["Zn", "8h", 0, 0.0642, 0.6635]]}}, "notes_on_the_results": {"notes": ["Relaxed CaZn₂: space group Imma, 6 atoms in the primitive cell, 20.00 Å³ per atom, 4.73 g/cm³", "Neighbours: Ca has 12 Zn at 3.06 to 3.29 Å and 4 Ca (2 at 3.69 and 2 at 3.70 Å). Zn has 4 Zn (2 at 2.58, 1 at 2.59 and 1 at 2.71 Å) and 6 Ca at 3.06 to 3.29 Å.", "Formation energy: −0.305 eV per atom, from fcc Ca (space group Fm-3m) and hcp Zn (space group P6_3/mmc).", "Magnetism: no moments. No lower state came from starting with parallel spins.", "Band gap (OFR2): none, so it is a metal. The density of states at the Fermi level, averaged over about 0.1 eV, is 0.49 per eV per atom."]}, "run_times": {"this_calculation": ["VASP, OFR2 single point, 3 runs (6 atoms, light settings): from 2.3 min (180 k-points) to 6.0 min (180 k-points, spin-polarised) on 4 vCPUs (AMD EPYC), summing to 12 min.", "VASP, OFR2 single point (6 atoms, 384 k-points): 4.6 min on 16 vCPUs (AMD EPYC).", "The learned potential PET-OMat, finite-difference Hessian to precondition DFT's relaxation, 2 runs (6 atoms): 8 to 13 s each on 4 vCPUs.", "VASP, OFR2 relaxation, 2 runs (6 atoms): 8.2 min (160 k-points, 4 steps) and 10 min (384 k-points, 3 steps) on 16 vCPUs (AMD EPYC).", "VASP, OFR2 single point with band energies (6 atoms, 360 k-points, bands at 182 k-points): 4.4 min on 16 vCPUs (AMD EPYC).", "Together these used 8.2 vCPU-hours."]}}